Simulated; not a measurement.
{"material": "BiScO₃/K₀.₅Ag₀.₅NbO₃ on DyScO₃(001)", "family": "junctions of perovskite oxides", "design": {"substrate": "DyScO3", "face": "001", "first": "BiScO3", "second": "K0.5Ag0.5NbO3"}, "junction": "BiScO₃/K₀.₅Ag₀.₅NbO₃ on DyScO₃(001)", "structure": "perovskite", "substrate": "DyScO₃", "face": "(001)", "method": {"program": "dft", "version": "0.2.0 for most permittivities and relaxations of superlattices", "settings": "PAW at 520 eV. Each layer is relaxed in r²SCAN as a strained bulk crystal. Its band edges are those of a dielectric-dependent hybrid, which is PBE0 with its share of exact exchange set once to the inverse of the layer's electronic permittivity in r²SCAN. r²SCAN adds the shifts from a finer k-mesh and from spin–orbit coupling. The potentials at the atoms of an r²SCAN superlattice line up the two layers, whose middles are held while the interfaces relax, and the barriers are the mean of its two interfaces'."}, "check_against_measurements": {"summary": "The barrier for holes was compared with five measured junctions (Schafranek et al., 2011; Treske et al., 2015; Baniecki et al., 2017; Kim et al., 2019; Hoffmann et al., 2026), which are too few for a verdict. Two of the five are photoemission values that their authors think 0.3 and 0.4 eV too small, and two more junctions were left out since laboratories disagree. Its mean error was 0.58 eV in a value, more than the measured values' mean size of 0.34 eV, and 0.43 eV in a change between two junctions, which beats predicting no change (0.73 eV) only through one of the five. Two barriers calculated as 1.1 eV were measured as 0.16 and 0.30 eV, and one calculated as −0.54 eV as 0.15 eV. HSE06, which hadn't been chosen beforehand, did better on the same five, with 0.37 eV in a value and 0.16 eV in a change. The barrier for electrons did worse than predicting no change, with a mean error of 1.2 eV on six junctions, whose values were derived from valence offsets and gaps, or from tunnelling fits that their authors call underestimates (Kim et al., 2017 and 2019; Cho et al., 2021). Alloys and the gaps are unchecked.", "properties": {"barrier for holes": {"bar": "missed, with too few cases, an error in a change of 0.43 eV, against a bar of 0.35 and 0.73 for predicting no change, and an error in a value of 0.58 eV, against a bar of 0.17", "least_change_taken_as_resolved": "0.75 eV"}}, "failed": {"barrier for electrons": "an error in a change of 0.83 eV, against a bar of 0.13 and 0.27 for predicting no change"}}, "warnings": "An alloy is one small ordered cell, the interfaces are undoped, and the atoms don't vibrate. Whether a layer could be grown, or would relax its strain, separate or take another structure, is untested. Each bulk layer keeps a centre of inversion, so a ferroelectric is calculated unpolarised. The superlattice's free planes can polarise. In five junctions with a titanate, barring their moves in the plane changed the r²SCAN line-up by up to 0.05 eV. Relaxed in the DFT code's r²SCAN, eleven alloys' lattice constants lay from 0.1% below to 0.8% above the interpolated ones, so an alloy's strains can be out by that much. Two B cations in equal amounts are in rock-salt order, whose gap may be far from a random alloy's. The layers share an AO plane at one interface and a BO₂ plane at the other, and the barriers are the mean of the two. Those planes leave no charge even where the cations' valences differ, so any electron gas is left out.", "definitions": "The barrier for electrons is the second layer's conduction edge less the first's, and that for holes is the first's valence edge less the second's. Of the four methods, the last is the result, and the only one that the check against measurements speaks of. The substrate only sets the lattice in the plane. Strain is positive under tension, against a lattice that in an alloy is interpolated linearly between calculated ones.", "barriers_from_the_first_layer_into_the_second_eV": {"r²SCAN": {"electrons": -2.075, "holes": 0.543}, "HSE06": {"electrons": -2.096, "holes": 0.882}, "dielectric-dependent hybrid": {"electrons": -2.062, "holes": 0.722}, "that hybrid with spin–orbit coupling": {"electrons": -1.545, "holes": 0.647}}, "calculated_alignment": "staggered (type II)", "layers": [{"material": "BiScO₃", "is_an_ordered_model_of_an_alloy": false, "strains_along_the_cell_vectors_in_the_plane_percent": [-2.28, -2.28], "principal_strains_in_the_plane_percent": [-2.28, -2.28], "strain_along_the_growth_percent": 2.02, "mean_bonds_A": {"Sc–O": 2.102}, "mean_B_O_B_angles_degrees": {"in the plane": 142.8, "across the plane": 145.6}, "electronic_permittivity_r2scan": 6.05, "share_of_exact_exchange": 0.165, "orbitals_of_the_edges_r2scan": {"valence": {"O 2p": 0.759, "Sc 3d": 0.027, "Bi 6s": 0.194, "Bi 6p": 0.011}, "conduction": {"O 2s": 0.128, "O 2p": 0.108, "Sc 3s": 0.006, "Sc 4s": 0.011, "Sc 3d": 0.247, "Bi 6p": 0.5}}, "gap_eV": {"r²SCAN": 3.338, "HSE06": 3.999, "dielectric-dependent hybrid": 4.098, "that hybrid with spin–orbit coupling": 3.61}, "structure_before_relaxing_A": {"symbols": ["O", "O", "O", "O", "O", "O", "O", "O", "O", "O", "O", "O", "Sc", "Sc", "Sc", "Sc", "Bi", "Bi", "Bi", "Bi"], "cell": [[5.567, 0.0, 0.0], [0.0, 5.567, 0.0], [0.0, 0.0, 8.169366]], "positions": [[1.252575, 1.530925, -0.204228], [4.036075, 1.252575, 0.204228], [1.530925, 4.314425, -0.204228], [4.314425, 4.036075, 0.204228], [0.278358, 0.0, 2.042342], [2.505142, 2.7835, 2.042342], [1.252575, 1.530925, 4.288912], [4.036075, 1.252575, 3.880455], [1.530925, 4.314425, 4.288912], [4.314425, 4.036075, 3.880455], [-0.278358, 0.0, 6.127025], [3.061858, 2.7835, 6.127025], [0.0, 0.0, 0.0], [2.7835, 2.7835, 0.0], [0.0, 0.0, 4.084683], [2.7835, 2.7835, 4.084683], [2.7835, 0.0, 2.042342], [0.0, 2.7835, 2.042342], [2.7835, 0.0, 6.127025], [0.0, 2.7835, 6.127025]]}, "structure_after_relaxing_A": {"symbols": ["O", "O", "O", "O", "O", "O", "O", "O", "O", "O", "O", "O", "Sc", "Sc", "Sc", "Sc", "Bi", "Bi", "Bi", "Bi"], "cell": [[5.567, 0.0, 0.0], [0.0, 5.567, 0.0], [0.0, 0.0, 8.219377]], "positions": [[1.044136, 1.721111, 7.760505], [3.827636, 1.062389, 0.458872], [1.739364, 4.504611, 7.760505], [4.522864, 3.845889, 0.458872], [0.616609, 0.154525, 2.054844], [2.166891, 2.938025, 2.054844], [1.044136, 1.721111, 4.568561], [3.827636, 1.062389, 3.650816], [1.739364, 4.504611, 4.568561], [4.522864, 3.845889, 3.650816], [4.950391, -0.154525, 6.164533], [3.400109, 2.628975, 6.164533], [0.0, -0.0, -0.0], [2.7835, 2.7835, -0.0], [-0.0, -0.0, 4.109689], [2.7835, 2.7835, 4.109689], [2.839298, -0.204155, 2.054844], [-0.055798, 2.579345, 2.054844], [2.727702, 0.204155, 6.164533], [0.055798, 2.987655, 6.164533]]}}, {"material": "K₀.₅Ag₀.₅NbO₃", "is_an_ordered_model_of_an_alloy": true, "strains_along_the_cell_vectors_in_the_plane_percent": [-0.64, -0.64], "principal_strains_in_the_plane_percent": [-0.64, -0.64], "strain_along_the_growth_percent": 0.63, "mean_bonds_A": {"Nb–O": 1.985}, "mean_B_O_B_angles_degrees": {"in the plane": 169.4, "across the plane": 170.2}, "electronic_permittivity_r2scan": 6.25, "share_of_exact_exchange": 0.16, "orbitals_of_the_edges_r2scan": {"valence": {"O 2p": 0.477, "Ag 4d": 0.523}, "conduction": {"Nb 4d": 1.0}}, "gap_eV": {"r²SCAN": 1.806, "HSE06": 2.785, "dielectric-dependent hybrid": 2.758, "that hybrid with spin–orbit coupling": 2.712}, "structure_before_relaxing_A": {"symbols": ["O", "O", "O", "O", "O", "O", "O", "O", "O", "O", "O", "O", "Nb", "Nb", "Nb", "Nb", "K", "Ag", "K", "Ag"], "cell": [[5.567, 0.0, 0.0], [0.0, 5.567, 0.0], [0.0, 0.0, 7.954706]], "positions": [[1.252575, 1.530925, -0.198864], [4.036075, 1.252575, 0.198864], [1.530925, 4.314425, -0.198864], [4.314425, 4.036075, 0.198864], [0.278356, 0.0, 1.988676], [2.505144, 2.7835, 1.988676], [1.252575, 1.530925, 4.176216], [4.036075, 1.252575, 3.778489], [1.530925, 4.314425, 4.176216], [4.314425, 4.036075, 3.778489], [-0.278356, 0.0, 5.966029], [3.061856, 2.7835, 5.966029], [0.0, 0.0, 0.0], [2.7835, 2.7835, 0.0], [0.0, 0.0, 3.977353], [2.7835, 2.7835, 3.977353], [2.7835, 0.0, 1.988676], [0.0, 2.7835, 1.988676], [2.7835, 0.0, 5.966029], [0.0, 2.7835, 5.966029]]}, "structure_after_relaxing_A": {"symbols": ["O", "O", "O", "O", "O", "O", "O", "O", "O", "O", "O", "O", "Nb", "Nb", "Nb", "Nb", "K", "Ag", "K", "Ag"], "cell": [[5.567, 0.0, 0.0], [0.0, 5.567, 0.0], [0.0, 0.0, 7.974218]], "positions": [[1.292524, 1.490974, 7.800109], [4.075633, 1.292128, -0.000422], [1.491367, 4.274872, 7.97464], [4.274476, 4.076026, 0.174108], [0.090154, 0.145234, 1.993554], [2.638929, 2.692881, 1.993554], [1.292524, 1.490974, 4.161217], [4.075633, 1.292128, 3.987531], [1.491367, 4.274872, 3.986686], [4.274476, 4.076026, 3.813001], [5.476846, -0.145234, 5.980663], [2.928071, 2.874119, 5.980663], [-0.0, -0.0, -0.0], [2.7835, 2.7835, -0.0], [-0.0, -0.0, 3.987109], [2.7835, 2.7835, 3.987109], [2.799763, -0.016109, 1.993554], [0.010975, 2.77241, 1.993554], [2.767237, 0.016109, 5.980663], [-0.010975, 2.79459, 5.980663]]}}], "superlattice": {"thicknesses_A": {"BiScO₃": 22.6, "K₀.₅Ag₀.₅NbO₃": 25.9}, "atoms_held": [1, 3, 6, 8, 11, 14, 17, 20, 23, 26, 29, 31, 34, 36, 39, 42, 45, 48, 51, 53, 56, 59, 63, 66, 70, 73, 76, 79, 82, 85, 89, 92, 95, 98, 102, 105, 108, 111, 115, 118], "structure_before_relaxing_A": {"symbols": ["O", "O", "O", "O", "O", "O", "O", "O", "O", "O", "O", "O", "O", "O", "O", "O", "O", "O", "O", "O", "O", "O", "O", "O", "O", "O", "O", "O", "O", "O", "O", "O", "O", "Sc", "Sc", "Sc", "Sc", "Sc", "Sc", "Sc", "Sc", "Sc", "Sc", "Sc", "Bi", "Bi", "Bi", "Bi", "Bi", "Bi", "Bi", "Bi", "Bi", "Bi", "Bi", "O", "O", "O", "O", "O", "O", "O", "O", "O", "O", "O", "O", "O", "O", "O", "O", "O", "O", "O", "O", "O", "O", "O", "O", "O", "O", "O", "O", "O", "O", "O", "O", "O", "O", "O", "O", "O", "O", "O", "Nb", "Nb", "Nb", "Nb", "Nb", "Nb", "Nb", "Nb", "Nb", "Nb", "Nb", "Nb", "Nb", "K", "K", "K", "Ag", "Ag", "Ag", "K", "K", "K", "K", "Ag", "Ag", "Ag"], "cell": [[5.567, 0.0, 0.0], [0.0, 5.567, 0.0], [0.0, 0.0, 48.519495]], "positions": [[1.044136, 1.721111, 48.060623], [1.044136, 1.721111, 7.760505], [1.044136, 1.721111, 15.979882], [3.827636, 1.062389, 8.678249], [3.827636, 1.062389, 16.897626], [1.739364, 4.504611, 48.060623], [1.739364, 4.504611, 7.760505], [1.739364, 4.504611, 15.979882], [4.522864, 3.845889, 8.678249], [4.522864, 3.845889, 16.897626], [0.616609, 0.154525, 2.054844], [0.616609, 0.154525, 10.274221], [0.616609, 0.154525, 18.493598], [2.166891, 2.938025, 2.054844], [2.166891, 2.938025, 10.274221], [2.166891, 2.938025, 18.493598], [1.044136, 1.721111, 4.568561], [1.044136, 1.721111, 12.787938], [1.044136, 1.721111, 21.007315], [3.827636, 1.062389, 3.650816], [3.827636, 1.062389, 11.870193], [3.827636, 1.062389, 20.08957], [1.739364, 4.504611, 4.568561], [1.739364, 4.504611, 12.787938], [1.739364, 4.504611, 21.007315], [4.522864, 3.845889, 3.650816], [4.522864, 3.845889, 11.870193], [4.522864, 3.845889, 20.08957], [4.950391, 5.412475, 6.164533], [4.950391, 5.412475, 14.38391], [3.400109, 2.628975, 6.164533], [3.400109, 2.628975, 14.38391], [3.400109, 2.628975, 22.603287], [0.0, 0.0, -0.0], [0.0, 0.0, 8.219377], [0.0, 0.0, 16.438754], [2.7835, 2.7835, 8.219377], [2.7835, 2.7835, 16.438754], [0.0, 0.0, 4.109689], [0.0, 0.0, 12.329066], [0.0, 0.0, 20.548443], [2.7835, 2.7835, 4.109689], [2.7835, 2.7835, 12.329066], [2.7835, 2.7835, 20.548443], [2.839298, 5.362845, 2.054844], [2.839298, 5.362845, 10.274221], [2.839298, 5.362845, 18.493598], [5.511202, 2.579345, 2.054844], [5.511202, 2.579345, 10.274221], [5.511202, 2.579345, 18.493598], [2.727702, 0.204155, 6.164533], [2.727702, 0.204155, 14.38391], [0.055798, 2.987655, 6.164533], [0.055798, 2.987655, 14.38391], [0.055798, 2.987655, 22.603287], [1.292524, 1.490974, 24.422733], [1.292524, 1.490974, 32.396951], [1.292524, 1.490974, 40.371169], [4.075633, 1.292128, 24.59642], [4.075633, 1.292128, 32.570638], [4.075633, 1.292128, 40.544856], [4.075633, 1.292128, 48.519074], [1.491367, 4.274872, 24.597264], [1.491367, 4.274872, 32.571482], [1.491367, 4.274872, 40.5457], [4.274476, 4.076026, 24.77095], [4.274476, 4.076026, 32.745168], [4.274476, 4.076026, 40.719386], [4.274476, 4.076026, 0.174108], [0.090154, 0.145234, 26.590396], [0.090154, 0.145234, 34.564614], [0.090154, 0.145234, 42.538832], [2.638929, 2.692881, 26.590396], [2.638929, 2.692881, 34.564614], [2.638929, 2.692881, 42.538832], [1.292524, 1.490974, 28.758059], [1.292524, 1.490974, 36.732277], [1.292524, 1.490974, 44.706495], [4.075633, 1.292128, 28.584373], [4.075633, 1.292128, 36.558591], [4.075633, 1.292128, 44.532809], [1.491367, 4.274872, 28.583528], [1.491367, 4.274872, 36.557746], [1.491367, 4.274872, 44.531964], [4.274476, 4.076026, 28.409843], [4.274476, 4.076026, 36.384061], [4.274476, 4.076026, 44.358279], [5.476846, 5.421766, 22.603287], [5.476846, 5.421766, 30.577505], [5.476846, 5.421766, 38.551723], [5.476846, 5.421766, 46.525941], [2.928071, 2.874119, 30.577505], [2.928071, 2.874119, 38.551723], [2.928071, 2.874119, 46.525941], [0.0, 0.0, 24.596842], [0.0, 0.0, 32.57106], [0.0, 0.0, 40.545278], [2.7835, 2.7835, 24.596842], [2.7835, 2.7835, 32.57106], [2.7835, 2.7835, 40.545278], [2.7835, 2.7835, 0.0], [0.0, 0.0, 28.583951], [0.0, 0.0, 36.558169], [0.0, 0.0, 44.532387], [2.7835, 2.7835, 28.583951], [2.7835, 2.7835, 36.558169], [2.7835, 2.7835, 44.532387], [2.799763, 5.550891, 26.590396], [2.799763, 5.550891, 34.564614], [2.799763, 5.550891, 42.538832], [0.010975, 2.77241, 26.590396], [0.010975, 2.77241, 34.564614], [0.010975, 2.77241, 42.538832], [2.767237, 0.016109, 22.603287], [2.767237, 0.016109, 30.577505], [2.767237, 0.016109, 38.551723], [2.767237, 0.016109, 46.525941], [5.556025, 2.79459, 30.577505], [5.556025, 2.79459, 38.551723], [5.556025, 2.79459, 46.525941]]}, "structure_after_relaxing_A": {"symbols": ["O", "O", "O", "O", "O", "O", "O", "O", "O", "O", "O", "O", "O", "O", "O", "O", "O", "O", "O", "O", "O", "O", "O", "O", "O", "O", "O", "O", "O", "O", "O", "O", "O", "Sc", "Sc", "Sc", "Sc", "Sc", "Sc", "Sc", "Sc", "Sc", "Sc", "Sc", "Bi", "Bi", "Bi", "Bi", "Bi", "Bi", "Bi", "Bi", "Bi", "Bi", "Bi", "O", "O", "O", "O", "O", "O", "O", "O", "O", "O", "O", "O", "O", "O", "O", "O", "O", "O", "O", "O", "O", "O", "O", "O", "O", "O", "O", "O", "O", "O", "O", "O", "O", "O", "O", "O", "O", "O", "O", "Nb", "Nb", "Nb", "Nb", "Nb", "Nb", "Nb", "Nb", "Nb", "Nb", "Nb", "Nb", "Nb", "K", "K", "K", "Ag", "Ag", "Ag", "K", "K", "K", "K", "Ag", "Ag", "Ag"], "cell": [[5.567, 0.0, 0.0], [0.0, 5.567, 0.0], [0.0, 0.0, 48.519495]], "positions": [[1.112528, 1.751039, 48.301901], [1.044136, 1.721111, 7.760505], [1.030951, 1.739986, 15.99499], [3.827636, 1.062389, 8.678249], [3.861346, 1.085544, 16.905807], [1.741441, 4.470368, 48.535828], [1.739364, 4.504611, 7.760505], [1.741408, 4.515698, 15.969194], [4.522864, 3.845889, 8.678249], [4.550486, 3.837611, 16.849478], [0.538425, 0.194422, 2.100685], [0.616609, 0.154525, 10.274221], [0.575223, 0.273437, 18.443758], [2.216246, 2.927562, 2.098936], [2.166891, 2.938025, 10.274221], [2.195819, 2.830492, 18.436265], [1.039431, 1.74148, 4.563927], [1.044136, 1.721111, 12.787938], [0.945808, 1.798929, 20.886333], [3.890823, 1.116504, 3.653812], [3.827636, 1.062389, 11.870193], [3.8367, 1.083533, 20.037866], [1.775083, 4.541668, 4.529445], [1.739364, 4.504611, 12.787938], [1.701303, 4.512896, 20.571462], [4.533236, 3.844094, 3.710593], [4.522864, 3.845889, 11.870193], [4.526868, 3.809883, 20.469754], [4.947139, 5.419665, 6.182689], [4.950391, 5.412475, 14.38391], [3.399425, 2.63272, 6.184493], [3.400109, 2.628975, 14.38391], [3.145132, 2.80791, 22.661796], [-0.011801, -0.032071, 0.03342], [0.0, 0.0, 8.219377], [-0.027581, -0.00345, 16.394932], [2.7835, 2.7835, 8.219377], [2.807791, 2.793679, 16.425158], [-0.022805, 0.004637, 4.138692], [0.0, 0.0, 12.329066], [0.037563, 0.035412, 20.515], [2.798283, 2.773565, 4.134598], [2.7835, 2.7835, 12.329066], [2.680431, 2.771064, 20.499751], [2.748065, 5.296266, 2.064435], [2.839298, 5.362845, 10.274221], [2.766733, 5.393457, 18.541022], [5.480633, 2.541864, 2.121367], [5.511202, 2.579345, 10.274221], [5.53865, 2.518904, 18.450387], [2.723941, 0.202317, 6.176667], [2.727702, 0.204155, 14.38391], [0.04544, 2.986733, 6.170038], [0.055798, 2.987655, 14.38391], [-0.168805, 3.075707, 22.347011], [1.340216, 1.465824, 24.433251], [1.292524, 1.490974, 32.396951], [1.261353, 1.540983, 40.345984], [4.089116, 1.240799, 24.668851], [4.075633, 1.292128, 32.570638], [4.062327, 1.314761, 40.555699], [3.850303, 1.235165, 48.978722], [1.553423, 4.259622, 24.534], [1.491367, 4.274872, 32.571482], [1.524782, 4.31463, 40.543351], [4.372596, 3.986715, 24.862087], [4.274476, 4.076026, 32.745168], [4.264838, 4.086619, 40.733916], [4.324081, 3.944842, 0.544741], [0.144767, 0.106617, 26.620262], [0.090154, 0.145234, 34.564614], [0.119314, 0.15598, 42.519506], [2.60323, 2.690991, 26.621443], [2.638929, 2.692881, 34.564614], [2.593365, 2.682792, 42.543469], [1.261631, 1.519811, 28.799231], [1.292524, 1.490974, 36.732277], [1.308145, 1.480973, 44.754197], [4.050406, 1.26012, 28.583664], [4.075633, 1.292128, 36.558591], [4.055635, 1.246309, 44.510119], [1.497717, 4.280757, 28.619401], [1.491367, 4.274872, 36.557746], [1.537231, 4.259638, 44.580506], [4.277059, 4.070103, 28.420195], [4.274476, 4.076026, 36.384061], [4.32475, 4.015243, 44.282994], [5.40579, 5.360015, 22.677843], [5.472012, 5.411941, 30.589293], [5.476846, 5.421766, 38.551723], [5.404084, 5.349849, 46.483017], [2.932744, 2.869759, 30.584036], [2.928071, 2.874119, 38.551723], [3.090503, 2.853992, 46.574355], [0.013253, 0.127299, 24.635351], [0.0, 0.0, 32.57106], [0.012979, -0.102612, 40.59879], [2.818184, 2.884422, 24.643151], [2.7835, 2.7835, 32.57106], [2.770673, 2.69492, 40.493084], [2.707394, 2.787563, -0.080747], [0.122134, 0.015708, 28.614263], [0.0, 0.0, 36.558169], [-0.006173, 0.095724, 44.621568], [2.914208, 2.7751, 28.59743], [2.7835, 2.7835, 36.558169], [2.807726, 2.869875, 44.439128], [2.838554, 5.553813, 26.614197], [2.799763, 5.550891, 34.564614], [2.805602, 5.549446, 42.537963], [0.095104, 2.824728, 26.638964], [0.010975, 2.77241, 34.564614], [0.007773, 2.738865, 42.530421], [2.750382, 0.120254, 22.540879], [2.797869, 0.01131, 30.597181], [2.767237, 0.016109, 38.551723], [2.760434, 0.082316, 46.525349], [5.602157, 2.817085, 30.607138], [5.556025, 2.79459, 38.551723], [5.556458, 2.863282, 46.544129]]}}, "run_times": ["r²SCAN relaxation of a strained layer in the DFT code, 4 runs (20 atoms): 40 to 63 s each on 16 vCPUs (AMD EPYC, Intel Xeon).", "r²SCAN bands and permittivity of a strained layer in the DFT code, 2 runs (20 atoms): 119 to 120 s each on 16 vCPUs (Intel Xeon).", "r²SCAN, HSE06, dielectric-dependent hybrid and spin–orbit levels of a strained layer in the DFT code, 2 runs (20 atoms): 104 to 168 s each on 16 vCPUs (AMD EPYC, Intel Xeon).", "r²SCAN relaxation of the superlattice (120 atoms): 432 s on 16 vCPUs (Intel Xeon)."]}